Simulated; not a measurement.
{"formula": "CsRb2K(TeO3)2", "space_group": "P321", "property": "spin–orbit splittings at the band edges", "method": {"name": "r²SCAN with spin–orbit coupling", "program": "dft", "known_error": "In our tests on 11 semiconductors with no atom heavier than tellurium, r²SCAN's split-off energies were typically 5% under the measured ones (in Carrier and Wei, arXiv:cond-mat/0403409), while its gaps are usually too narrow, and its spin splittings have had only one test against measurement (Sakano et al., arXiv:1205.3005)."}, "notes": ["The bands, and so the gap, were made self-consistent with spin–orbit coupling, with no atom moved.", "The remaining notes are on the crystal's structure and ground state.", "The gap in r²SCAN is typically 20 to 30% too narrow, by our tests."], "structure": {"cell": {"a": 6.497, "c": 7.763}, "sites": [["Cs", "1a", 0, 0, 0], ["Rb", "2d", "1/3", "2/3", 0.3692], ["K", "1b", 0, 0, 0.5], ["Te", "2d", "1/3", "2/3", 0.822], ["O", "6g", 0.1361, 0.7566, 0.7131]], "relaxed_in": "r²SCAN", "starting_structure": "a calculated one from the Open Quantum Materials Database"}, "values": {"r²SCAN_gap_without_the_coupling_eV": 3.84, "r²SCAN_gap_with_the_coupling_eV": 3.84, "valence_top_at": "Γ", "conduction_bottom_at": "K", "valence_spin_splitting_meV": 0, "valence_spin_splitting_coefficient_α_eV_Å": "under 0.05", "conduction_spin_splitting_meV": 0}, "ground_state": {"method": "r²SCAN", "program": "dft", "energy_above_hull_meV_per_atom": 11, "magnetic_order": "none"}, "notes_on_the_results": {"notes": ["Without the coupling, neither edge is a threefold level that lies clear of the other bands, so no split-off energy is given.", "Spins at the valence edge: the band's two branches lie within 1 meV of each other. Near Γ they have no splitting that is linear in k, or one with a coefficient under 0.05 eV Å. The fit gives about 0.008, which is too small to be resolved here.", "Spins at the conduction edge: the band's two branches lie within 1 meV of each other. The edge is a valley away from the k-points at which time reversal makes them meet, so it has no linear coefficient. Of such points the band comes nearest to the edge at A, 150 meV higher, near which its branches part by 2αk, with α of 0.12 eV Å along [0 0 1] and next to nothing across it."]}, "run_times": {"this_property": ["r²SCAN+SOC single point with band energies (12 atoms, 36 k-points, with a search for the band edges over many further k-points): 17 s on 16 vCPUs (AMD EPYC)."]}}